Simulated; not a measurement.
{"formula": "Mg2PtGe", "space_group": "P6_3/mmc", "property": "optical response and colour of a metal", "method": {"name": "r²SCAN", "program": "dft", "known_error": "In our tests on 21 metals, its reflectance near 633 nm missed the measured one by 4 percentage points in the median, but by 19 to 28 in copper, TiN and AuAl₂, and in an earlier test by 38 in VN."}, "notes": ["The spectrum is that of independent particles, without local fields or spin–orbit coupling. The free electrons' damping isn't calculated, but taken as 0.1 eV. The transitions between bands are smeared by 0.1 eV, and their lifetimes, which would smooth peaks and dips, are left out.", "A reflectance is a flat surface's at normal incidence, and the colour is that of its mirror reflection in daylight. They and ε are means over polarisations. The film is free-standing and has that mean ε, and the sunlight is AM1.5G. The sphere is far smaller than the wavelength, and a value for a range is a mean over photon energy.", "The lowest plasmon is taken as the first energy at which ε₁ rises through zero with an ε₂ under 2, or under 5 if that zero is sharp. The strongest peak of energy loss can lie far higher. Over 8 eV ε₁ often grazes zero, so the plasmon can be many eV wide, and another zero could have counted. Its energy hasn't been tested against measurement."], "structure": {"cell": {"a": 4.383, "c": 8.468}, "sites": [["Mg", "4f", "1/3", "2/3", 0.5832], ["Pt", "2c", "1/3", "2/3", 0.25], ["Ge", "2b", 0, 0, 0.25]], "relaxed_in": "r²SCAN", "starting_structure": "a calculated one, made by putting other elements into a structure from the Materials Project or the Crystallography Open Database and relaxing it with the learned potential PET-OMat"}, "values": {"unscreened_plasma_energy_of_free_electrons_eV": 4.09, "least_unscreened_plasma_energy_over_polarisations_eV": 2.2, "polarisation_of_plasmon_and_onset": "across c", "lowest_plasmon_eV": 15.05, "interband_onset_eV": null, "reflectance_percent": {"450 nm": 50, "550 nm": 53, "633 nm": 53, "650 nm": 53}, "permittivity_at_633_nm": {"ε1": 4.5, "ε2": 21}, "interband_ε2": {"0.5 eV": 10, "0.75 eV": 12, "1 eV": 25, "1.25 eV": 18, "1.5 eV": 19, "2 eV": 21, "3 eV": 11, "5 eV": 7.9}, "colour_CIELAB": {"L*": 78, "a*": -1, "b*": 3, "C*": 3}, "sunlight_absorbed_by_an_opaque_piece_percent": 49, "daylight_through_a_10_nm_film_percent": 24, "width_of_hyperbolic_range_eV": 0.0, "absorption_of_a_small_sphere_in_water_um2_per_um3": {"400 to 700 nm": 15, "700 to 1350 nm": 3.8}, "mean_interband_ε2_from_800_to_2500_nm": 17}, "ground_state": {"method": "r²SCAN", "program": "dft", "energy_above_hull_meV_per_atom": 11, "magnetic_order": "none"}, "notes_on_the_results": {"notes": ["The free electrons' plasma energy is 4.09 eV (4.8 across c and 2.2 along c). The plasmon is given for light polarised across c, where the crystal conducts best. That polarisation's ε₁ first rises through zero at 0.79 eV, but with an ε₂ of 22 that is too damped to count as a plasmon. The lowest zero that is sharp, or has little loss, is the plasmon at 15.05 eV.", "Up to 8 eV, the mean ε₂ of the transitions between bands has local peaks of 24 at 1.0 eV, 21 at 1.9 eV and 14 at 3.9 eV. For light polarised across c, the ε₂ of the transitions between bands is already over 1 at 0.3 eV, the lowest energy that is looked at, so no onset is given. A clear window, in which it stays under 1 just above the plasmon, is looked for only where the plasmon lies under 5 eV.", "At 633 nm, by axis, ε is −0.82 + 24i across c and 15 + 15i along c. Depending on the polarisation, it reflects 57% across c and 45% along c, a contrast of 13 points by the unrounded values.", "Between 0.5 and 5 eV, a small sphere of it in water absorbs with its most prominent peak at 3.40 eV, where its cross-section for each volume is 29 μm² per μm³ and ε is −0.64 + 8.8i for the polarisation that absorbs most. By 5 eV that cross-section has risen further, to 65. The sphere's plasmon needs ε₁ near −3.5 and a small ε₂.", "From 1.87 eV to 3.45 eV, ε₁ is negative for one polarisation and positive for another, and that is the widest of several such stretches. But to count as hyperbolic it has to be larger in size than ε₂ in both, and no such range is 0.05 eV wide. Within that stretch it comes nearest at 2.80 eV, where ε is −4.1 + 13i across c and 4.0 + 12i along c."]}, "run_times": {"this_property": ["r²SCAN single point with independent-particle optics (8 atoms, 500 k-points, 52 empty bands): 16 min on 4 vCPUs (AMD EPYC)."]}}